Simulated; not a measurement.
{"formula": "AlVSbO6", "space_group": "P4_2nm", "property": "electronic permittivity and Born charges", "method": {"name": "HSE06 perturbation theory, with the ions held, on the structure from r²SCAN+U (U = 1 eV on V), in its magnetic order", "program": "dft", "known_error": "In our tests of HSE06 on 15 magnetic insulators, beside four in which it gave no value or didn't finish, the electronic permittivity was typically 6% from the measured one, and no crystal's mean error was much over 10%, except in two compounds of Eu, whose values were 20 and 51% too high."}, "notes": ["The indices and the reflectance, at normal incidence, hold well below the gap and above the vibrations, and the polarisability is by Clausius and Mossotti's relation. A single permittivity is a mean over directions, and the single index and the reflectance follow from the mean electronic permittivity. The principal indices are listed lowest first, and the birefringence is their spread.", "Tensors have x along a and y in the plane of a and b, and a Born tensor is that of the atom at its site's listed position, with a row for each direction of the field. An element's sites are numbered in the structure's order.", "The structure's stability wasn't tested in HSE06.", "The values leave out spin–orbit coupling.", "The remaining notes are on the crystal's structure and ground state.", "r²SCAN+U can choose the wrong magnetic order, or give one to a crystal that really has none.", "A U can give moments to a compound with one d electron that really has none, as it does the metal SrVO₃, and VO₂, whose ions really pair."], "structure": {"cell": {"a": 4.498, "c": 8.955}, "sites": [["Al", "2a", 0, 0, 0], ["V", "2a", 0, 0, 0.3317], ["Sb", "2a", 0, 0, 0.6652], ["O", "4c", 0.1896, 0.1896, 0.1627], ["O", "4c", 0.1985, 0.1985, 0.8369], ["O", "4c", 0.2003, 0.2003, 0.4958]], "relaxed_in": "r²SCAN+U (U = 1 eV on V)", "starting_structure": "a guess, made by putting other elements into another crystal's structure, and relaxing or resizing it with learned potentials"}, "values": {"electronic_permittivity": 4.69, "refractive_index": 2.17, "principal_refractive_indices": [2.122, 2.122, 2.25], "birefringence": 0.127, "reflectance_below_the_gap": 0.136, "electronic_polarisability_Å3_per_formula_unit": 11.9, "electronic_permittivity_tensor": [[4.5, 0, 0], [0, 4.5, 0], [0, 0, 5.06]], "born_charges_e": [{"site": "Al", "mean": 3.44, "tensor": [[3.39, -0.33, 0], [-0.33, 3.39, 0], [0, 0, 3.53]]}, {"site": "V", "mean": 5.56, "tensor": [[5.38, -1.17, 0], [-1.17, 5.38, 0], [0, 0, 5.93]]}, {"site": "Sb", "mean": 5.28, "tensor": [[5.17, -0.43, 0], [-0.43, 5.17, 0], [0, 0, 5.52]]}, {"site": "O1", "mean": -2.36, "tensor": [[-2.23, -0.81, 0.47], [-0.81, -2.23, 0.47], [0.65, 0.65, -2.62]]}, {"site": "O2", "mean": -2.54, "tensor": [[-2.82, -1.49, -0.23], [-1.49, -2.82, -0.23], [-0.16, -0.16, -1.99]]}, {"site": "O3", "mean": -2.24, "tensor": [[-1.92, -0.53, -0.42], [-0.53, -1.92, -0.42], [-0.42, -0.42, -2.89]]}]}, "ground_state": {"method": "r²SCAN+U", "program": "dft", "energy_above_hull_meV_per_atom": 0, "magnetic_order": "antiferromagnetic"}, "run_times": {"this_property": ["HSE06 single point (18 atoms, 32 k-points, spin-polarised): 2.0 min on 16 vCPUs (AMD EPYC).", "HSE06 DFPT permittivity and Born charges with their ground state (18 atoms, 32 k-points, further k-points of its own for the field's response, spin-polarised): 3.7 min on 32 vCPUs (AMD EPYC).", "Together these used 2.5 vCPU-hours."]}}